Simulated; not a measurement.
{"formula": "RbTlMgF6", "space_group": "Imma", "property": "relaxed structure and formation energy", "method": {"name": "r²SCAN", "program": "our DFT code", "known_error": "On oxides and halides in our tests, it missed measured formation enthalpies by 0.07 eV per atom and volumes by 1% on average. Its competing phases and elements may have used any of our builds. Put on one zero, their energies agreed within 0.13 meV per atom in nine of ten, but about one magnetic run in fifty ended in another state."}, "notes": ["The values with spin–orbit coupling rest on a further run, with no atom moved. All the others leave it out. In our tests on six compounds, our DFT code and VASP differed by 0.01 eV per atom on average in the coupling's effect on the formation energy.", "The hull is built from a list of measured and predicted phases of these elements, in the same method. Most of those were relaxed by a learned potential and then loosely by DFT, which in a few left the potential's cell as it was.", "Without spin–orbit coupling, which lowers free atoms of Tl, Pb, Bi and Po, the cohesive energy is too high.", "A label such as F1 counts that element's sites, in the structure's order.", "The formation energy is relative to bcc Rb, hcp Tl, hcp Mg and F₂ molecules.", "Our list of phases has no other structure of this formula, so none was compared.", "The gap of a halide in r²SCAN is typically 25 to 35% too narrow, by our tests."], "values": {"formation_energy_eV_per_atom": -2.849, "energy_above_hull_meV_per_atom": 28, "cohesive_energy_eV_per_atom": 3.94, "band_gap_eV": 3.7, "gap_is_direct": false, "least_direct_gap_eV": 3.84, "density_g_per_cm3": 4.59, "volume_Å3_per_atom": 17.21, "magnetic_order": "none", "formation_energy_with_spin_orbit_eV_per_atom": -2.835, "band_gap_with_spin_orbit_eV": 3.71, "least_direct_gap_with_spin_orbit_eV": 3.84, "dimensions_of_bonding": 3, "is_polar": false, "nearest_neighbours_Å": {"Mg–F": 1.89, "Tl–F": 2.15, "Rb–F": 2.92}, "neighbours": {"Rb": "10 F at 2.92 to 3.62 Å [2 more F at 3.74 Å]", "Tl": "6 F (4 at 2.15 and 2 at 2.22 Å) [TlF₆ octahedron, angles 78 to 102°]", "Mg": "6 F (2 at 1.89 and 4 at 2.00 Å) [MgF₆ octahedron]", "F1": "2 Mg at 1.89 Å (158° apart) and 1 Rb at 2.92 Å", "F2": "2 Tl at 2.22 Å (125° apart) and 1 Rb at 3.62 Å", "F3": "1 Mg at 2.00 Å, 1 Tl at 2.15 Å and 2 Rb at 3.11 and 3.31 Å"}, "shortest_distances_of_other_pairs_Å": {"Mg–Mg": 3.72, "Rb–Mg": 3.77, "Tl–Mg": 3.78, "Tl–Tl": 3.94}, "lowest_mixture_of_other_formulas": [{"formula": "RbTlF4", "space_group": "Pbcm", "share_of_atoms": 0.667, "formation_energy_eV_per_atom": -2.398, "structure_is_from": "the Materials Project"}, {"formula": "MgF2", "space_group": "P4_2/mnm", "share_of_atoms": 0.333, "formation_energy_eV_per_atom": -3.835, "structure_is_from": "the Materials Project"}], "energy_above_that_mixture_meV_per_atom": 28}, "structure": {"cell": {"a": 7.441, "b": 7.877, "c": 10.57}, "sites": [["Rb", "4e", 0, 0.25, 0.5606], ["Tl", "4a", 0, 0, 0], ["Mg", "4c", 0.25, 0.25, 0.25], ["F", "4e", 0, 0.25, 0.284], ["F", "4e", 0, 0.25, 0.9031], ["F", "16j", 0.2249, 0.0716, 0.1161]], "relaxed_in": "r²SCAN", "before_relaxation": {"source": "a calculated one from the Alexandria database", "space_group": "Imma", "cell": {"a": 7.53, "b": 8.008, "c": 10.74}, "sites": [["Rb", "4e", 0, 0.25, 0.5667], ["Tl", "4a", 0, 0, 0], ["Mg", "4c", 0.25, 0.25, 0.25], ["F", "4e", 0, 0.25, 0.2882], ["F", "4e", 0, 0.25, 0.9026], ["F", "16j", 0.2236, 0.0706, 0.117]]}}, "notes_on_the_results": {"notes": ["DFT reaches this structure both by itself and after a learned potential has taken the relaxation's first steps. No distortion of lower symmetry was looked for, except any that an order of spins or orbitals brings, so the crystal may be unstable against one.", "Through its 6 F, Tl shares corners with 2 Tl (Tl–F–Tl 125°) and 4 Mg. Through its 6 F, Mg shares corners with 4 Tl and 2 Mg (Mg–F–Mg 158°). That count leaves out Rb.", "No moments survive from a start with parallel spins.", "The band gap is indirect, from a point near k = (0.51, 0, 0) to Γ. The least direct gap lies at Γ. Here k is in the reciprocal axes of the conventional cell."]}, "run_times": {"relaxation_and_ground_state": ["The learned potential PET-MAD, first guess at the structure, which DFT may not use (18 atoms): 14 s on 4 vCPUs (AMD EPYC).", "Our DFT code, r²SCAN single point, 4 runs (18 atoms): from 9 s (3×3×3 k-mesh) to 15 s (3×3×3 k-mesh, spin-polarised) on 4 vCPUs (Intel Xeon), summing to 52 s.", "Our DFT code, r²SCAN relaxation, 2 runs (18 atoms, 3×3×3 k-mesh): 12 s (5 steps) and 14 s (7 steps) on 4 vCPUs (Intel Xeon).", "Our DFT code, r²SCAN single point with band energies (18 atoms, 3×3×3 k-mesh, bands at 55 k-points): 10 s on 16 vCPUs (Intel Xeon).", "Our DFT code, r²SCAN single point with band energies (18 atoms, 3×3×3 k-mesh, bands at 11 k-points): 7 s on 4 vCPUs (Intel Xeon).", "Our DFT code, r²SCAN+SOC single point with band energies (18 atoms, 3×3×3 k-mesh, bands at 11 k-points): 6 s on 16 vCPUs (AMD EPYC).", "Together these used 11 vCPU-minutes."]}}